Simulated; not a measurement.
{"title": "Later ligand exchange, on amorphous SiO₂ with 4.1 OH per nm²: first SiH(NMe₂)₃ binds at O–H and loses NMe₂ as HNMe₂; then the grafted group loses NMe₂ as HNMe₂ to another O–H; and in this step the grafted group loses NMe₂ as HNMe₂ to another O–H", "sort": "later ligand exchange", "process": "Steps of this sort occur in a precursor's half-cycle of atomic layer deposition. These molecules and this surface are one of many combinations that were calculated for comparison, and need not be a working process.", "equation": "O–H* + (O)₂SiH(NMe₂)* → (O)₃SiH* + HNMe₂", "notation": "A star marks what is bound to the surface. The atoms before a grafted atom count the surface's hydrogens that its ligands have taken, and it may be bonded to more. NMe₂ is dimethylamido.", "surface": "amorphous SiO₂ with 4.1 OH per nm², carrying the product of O–H* + SiH(NMe₂)₃ → O–SiH(NMe₂)₂* + HNMe₂, and then of O–H* + O–SiH(NMe₂)₂* → (O)₂SiH(NMe₂)* + HNMe₂. Its Si atom is bonded to two O of the face's own", "molecules": ["SiH(NMe₂)₃, tris(dimethylamino)silane (3DMAS)", "HNMe₂, dimethylamine"], "series": [{"series": "on several surfaces: first SiH(NMe₂)₃ binds at X–H and loses NMe₂ as HNMe₂; then the grafted group loses NMe₂ as HNMe₂ to another X–H; and in this step the grafted group loses NMe₂ as HNMe₂ to another X–H", "what_changes": "the surface", "here": "amorphous SiO₂ with 4.1 OH per nm²"}, {"series": "on amorphous SiO₂ with 4.1 OH per nm²: first SiHL₃ binds at O–H and loses L as HL; then the grafted group loses L as HL to another O–H; and in this step the grafted group loses L as HL to another O–H", "what_changes": "the ligand L", "here": "NMe₂"}, {"series": "on amorphous SiO₂ with 4.1 OH per nm²: SiH(NMe₂)₃ loses one NMe₂ after another, the first as it arrives from the gas", "what_changes": "the number of ligands already lost", "here": 2}], "method": {"slab": "The slab was cut from a glass that the learned potential PET-MAD-S 1.6 quenched from the melt, and that r²SCAN+rVV10 relaxed to zero stress. Its lower part is held, and the cut bonds there are capped with H or OH. That potential chose which silanols to condense, and annealed the top, and r²SCAN+rVV10 then chose among several forms. This is one patch of 1.5 nm² of one glass, whose sites differ from each other and from other patches'. It has strained small rings, and hollows about 5 Å deep. The first exchange was kept to silanols with another Si's within 3.2 Å, so that a second is in reach. For this record DFT relaxed all but the 34 held atoms of the slab's 110 (Si₃₀C₂H₁₇NO₆₀), in a periodic cell of 12.05 by 12.04 Å at 91° (1.45 nm²) that is 27.5 Å high.", "dft": "Plane-wave PAW DFT in our DFT code, with a cutoff of 540 eV (around which the plane waves fade out), the Γ point alone, Gaussian smearing of 0.01 eV and a dipole correction. Each gas is one molecule in a box, at the same cutoff. Structures were converged on r²SCAN+rVV10's own forces, to 0.03 eV/Å unless a doubt says otherwise, by our optimiser, in which a learned potential only chooses the next point. Each energy is then a single point with a search for lower electronic states, magnetic ones included. The values in HSE06-D3(BJ), rev-vdW-DF2, RPBE and ωB97M-V are such single points on r²SCAN+rVV10's structures, and not those methods' own minima or saddles. RPBE has no dispersion term, so can put a state that dispersion binds, as it does a large adsorbed molecule, far too high.", "search": "Paths were searched with the potential PET-MAD (PET-MAD-S 1.6, learned from r²SCAN without spin), with D3(BJ) added. From 3 choices of reacting atoms it relaxed 224 poses with the bonds half made, tried to climb from 32 of them to saddles, and drove the bonds from 20 other starts, and found 35 paths, repeats included. A second learned potential made 147 further searches for saddles. 5 of the lowest paths were then tried in DFT. The record gives one that runs downhill from the gas if there is one, and otherwise the lowest, preferring those without side reactions. Each saddle has a negative curvature in DFT, and was followed down on both sides. A lower path, or another reaction altogether, may exist.", "clusters": "A value “on a cluster” is the slab's in ωB97M-V, plus the named method's less ωB97M-V's on C2H13NO3Si2, which is cut from each structure around the reacting atoms, with H on its 5 cut bonds. A gas is its own cluster. Those runs are our DFT code's, all-electron and scalar-relativistic, with the functionals in x2c-TZVPPall with added diffuse functions, and with no counterpoise correction. CCSD(T) is on restricted Hartree–Fock orbitals, with a frozen core and frozen natural orbitals, in x2c-TZVPPall, and MP2 adds the step to x2c-QZVPPall with diffuse functions, without extrapolating. Whatever the cluster leaves out, such as most of a molecule's binding by dispersion, stays the hybrid's. As a test of the cut, the change from r²SCAN+rVV10 to ωB97M-V in the barrier differs by 0.03 eV between cluster and slab, or 5% of that value.", "zero_point_terms": "They are harmonic, from the vibrations of 16 atoms at and around the reacting bonds, with all the others held. Each is for r²SCAN+rVV10's own states, and needn't suit a method whose value is between others.", "warnings": "The optimiser's points go through the program's interface for dynamics, which can warn of a trajectory's energy whenever the search jumps to an unrelated structure. A real change of electronic state at a given structure shows against its single point, and is then listed as a doubt."}, "known_errors": ["This sort of step missed our check against measurements. Against 4 measured apparent activation energies, of silanes with silica's OH and of water with Al–CH₃, with zero-point terms added, r²SCAN+rVV10 was off by 0.27 eV on average (31% of their mean size), and too low in 2. On the same structures the error was 0.26 eV (30%) in HSE06-D3(BJ), 0.28 eV (33%) in rev-vdW-DF2, 0.48 eV (56%) in RPBE. Of 5 differences over 0.3 eV between those cases, r²SCAN+rVV10 had the right sign in 3, and was off by 0.45 eV (55%) on average. One reference was measured in supercritical CO₂, and one is our slope through two measured rates. No barrier of a metal precursor, or on a nitride, was checked. As a rough test of energies, one molecule's ligand exchanges in r²SCAN+rVV10 released this share of a whole cycle's measured heat, which includes the film's condensation: 72% for Al₂O₃.", "In 97 random steps of this kind, searched with one potential, a second search with twice the tries found a path more than 0.1 eV lower, or one with no barrier, in 16, where barriers averaged 0.9 eV. Three slower ones hadn't ended, and neither search can find a mechanism that wasn't among its routes.", "On our structures, mostly of non-metals, VASP's single points repeated 133 of r²SCAN+rVV10's barriers to 0.008 eV on average (1% of their mean size), and 159 reaction energies to 0.012 eV (1%). A finer k-mesh moved such values by under 0.01 eV on average (under 1%), and by 0.17 eV at most.", "Energies are electronic ones, extrapolated to no smearing, with no zero-point, thermal or entropy terms and no spin–orbit coupling. They hold for this slab and coverage, and the slab's size wasn't varied for this case."], "doubts": ["Some of these results are doubtful; see the notes after them."], "reacting_bonds": {"site_and_mechanism": "at an OH bonded to one Si, with that group's own hydrogen", "bonds_to_form": ["H98–N103", "Si100–O97"], "bonds_to_break": ["O97–H98"], "bonds_free_to_break_or_stay": ["Si100–N103"]}, "outcome": "One saddle was found on the path. The path's largest rise is from the surface before the step to the products apart.", "values": [{"quantity": "barrier", "definition": "The energy of the saddle less that of the surface before the step. The path itself starts 0.12 eV above the latter, and no barrier between those two was calculated.", "eV": {"r²SCAN+rVV10": 0.62, "CCSD(T) on a cluster": 0.68, "HSE06-D3(BJ)": 0.67, "rev-vdW-DF2": 0.55, "RPBE": 0.8, "ωB97M-V": 0.68}, "agreement": "The slab's 4 methods with dispersion span 0.13 eV, or 21% of r²SCAN+rVV10's value.", "zero_point_term_to_add_eV": {"r²SCAN+rVV10": 0.0}}, {"quantity": "reverse barrier", "definition": "The energy of the saddle less that of the path's end.", "eV": {"r²SCAN+rVV10": 0.42, "CCSD(T) on a cluster": 0.49, "HSE06-D3(BJ)": 0.4, "rev-vdW-DF2": 0.39, "RPBE": 0.32, "ωB97M-V": 0.5}, "agreement": "The slab's 4 methods with dispersion span 0.11 eV, or 26% of r²SCAN+rVV10's value.", "zero_point_term_to_add_eV": {"r²SCAN+rVV10": -0.09}}, {"quantity": "largest rise", "definition": "Each method's own largest rise from one state to a later one, between the reactants and the products, among the states that it calculated. In r²SCAN+rVV10 it's from the surface before the step to the products apart.", "eV": {"r²SCAN+rVV10": 1.78, "CCSD(T) on a cluster": 1.74, "HSE06-D3(BJ)": 1.83, "rev-vdW-DF2": 1.66, "RPBE": 1.42, "ωB97M-V": 1.77}, "agreement": "The slab's 4 methods with dispersion span 0.17 eV, or 10% of r²SCAN+rVV10's value.", "zero_point_term_to_add_eV": {"r²SCAN+rVV10": -0.02}}, {"quantity": "reaction energy", "definition": "The energy of the products apart less that of the surface before the step. It's negative where the step releases energy. The surface after was relaxed from this path's end, and may not be in its lowest form.", "eV": {"r²SCAN+rVV10": 1.78, "CCSD(T) on a cluster": 1.74, "HSE06-D3(BJ)": 1.83, "rev-vdW-DF2": 1.66, "RPBE": 1.42, "ωB97M-V": 1.77}, "agreement": "The slab's 4 methods with dispersion agree on the sign, and span 0.17 eV, or 10% of r²SCAN+rVV10's value. RPBE, without dispersion, has the same sign as r²SCAN+rVV10.", "zero_point_term_to_add_eV": {"r²SCAN+rVV10": -0.02}}, {"quantity": "reaction energy to the lowest product found", "definition": "The same equation's energy, to the lowest product of a separate search over sites and conformers, which a learned potential proposed and DFT relaxed. No path to that product was calculated. This case's series take this value. Its route or site, before it relaxed: at an OH bonded to one Si, with that group's own hydrogen. In it O97 is bonded to Si74 and Si100; Si100 is bonded to H101, O96, O97 and O99.", "eV": {"r²SCAN+rVV10": 1.05, "HSE06-D3(BJ)": 1.09, "rev-vdW-DF2": 0.9, "RPBE": 0.48, "ωB97M-V": 1.04}, "agreement": "The slab's 4 methods with dispersion agree on the sign, and span 0.19 eV, or 18% of r²SCAN+rVV10's value. RPBE, without dispersion, has the same sign as r²SCAN+rVV10."}, {"quantity": "reaction energy before anything leaves", "definition": "The energy of the path's end less that of the surface before the step.", "eV": {"r²SCAN+rVV10": 0.19, "CCSD(T) on a cluster": 0.19, "HSE06-D3(BJ)": 0.27, "rev-vdW-DF2": 0.16, "RPBE": 0.48, "ωB97M-V": 0.19}, "agreement": "The slab's 4 methods with dispersion agree on the sign, and span 0.11 eV, or 58% of r²SCAN+rVV10's value. RPBE, without dispersion, has the same sign as r²SCAN+rVV10.", "zero_point_term_to_add_eV": {"r²SCAN+rVV10": 0.09}}, {"quantity": "desorption energy of what leaves", "definition": "The energy of the products apart less that of the path's end. It includes the surface's relaxation afterwards, and no barrier to it was searched for.", "eV": {"r²SCAN+rVV10": 1.59, "CCSD(T) on a cluster": 1.55, "HSE06-D3(BJ)": 1.56, "rev-vdW-DF2": 1.49, "RPBE": 0.94, "ωB97M-V": 1.58}, "agreement": "The slab's 4 methods with dispersion agree on the sign, and span 0.10 eV, or 6% of r²SCAN+rVV10's value. RPBE, without dispersion, has the same sign as r²SCAN+rVV10.", "zero_point_term_to_add_eV": {"r²SCAN+rVV10": -0.11}}], "rate_constants": {"about": "log₁₀ of rates in s⁻¹ over one saddle at one site, by harmonic transition-state theory. Each takes its method's energies, and r²SCAN+rVV10's quantum vibrations of the atoms that the zero-point terms cover, with those under 50 cm⁻¹ raised to that. The spread is that of the methods with dispersion. It isn't the whole error, since tunnelling, other paths, anharmonic motion and the other atoms' entropy are left out. None is given where a barrier is too low for the theory, or from a molecule that the method binds by under 3kT. They haven't been checked against measurements, and aren't rates of growth or etching.", "tables": [{"of": "From the surface before the step over the saddle. The products lie above this saddle, so the whole step can be far slower.", "rates": [{"celsius": 100, "log10_per_second": {"r²SCAN+rVV10": 3.7, "CCSD(T) on a cluster": 2.8, "HSE06-D3(BJ)": 3.0, "rev-vdW-DF2": 4.6, "RPBE": 1.2, "ωB97M-V": 2.8}, "spread_in_decades": 1.8}, {"celsius": 200, "log10_per_second": {"r²SCAN+rVV10": 5.4, "CCSD(T) on a cluster": 4.7, "HSE06-D3(BJ)": 4.9, "rev-vdW-DF2": 6.1, "RPBE": 3.4, "ωB97M-V": 4.7}, "spread_in_decades": 1.4}, {"celsius": 300, "log10_per_second": {"r²SCAN+rVV10": 6.5, "CCSD(T) on a cluster": 5.9, "HSE06-D3(BJ)": 6.1, "rev-vdW-DF2": 7.1, "RPBE": 4.9, "ωB97M-V": 5.9}, "spread_in_decades": 1.2}, {"celsius": 400, "log10_per_second": {"r²SCAN+rVV10": 7.3, "CCSD(T) on a cluster": 6.8, "HSE06-D3(BJ)": 6.9, "rev-vdW-DF2": 7.8, "RPBE": 5.9, "ωB97M-V": 6.8}, "spread_in_decades": 1.0}]}, {"of": "Backwards from the path's end over the saddle. The molecule can desorb instead, so this doesn't rank gases by how readily they react.", "rates": [{"celsius": 100, "log10_per_second": {"r²SCAN+rVV10": 8.2, "CCSD(T) on a cluster": 7.3, "HSE06-D3(BJ)": 8.6, "rev-vdW-DF2": 8.7, "RPBE": 9.6, "ωB97M-V": 7.2}, "spread_in_decades": 1.5}, {"celsius": 200, "log10_per_second": {"r²SCAN+rVV10": 9.2, "CCSD(T) on a cluster": 8.5, "HSE06-D3(BJ)": 9.5, "rev-vdW-DF2": 9.6, "RPBE": 10.3, "ωB97M-V": 8.4}, "spread_in_decades": 1.2}, {"celsius": 300, "log10_per_second": {"r²SCAN+rVV10": 9.8, "CCSD(T) on a cluster": 9.3, "HSE06-D3(BJ)": 10.1, "rev-vdW-DF2": 10.1, "RPBE": 10.8, "ωB97M-V": 9.2}, "spread_in_decades": 0.9}, {"celsius": 400, "log10_per_second": {"r²SCAN+rVV10": 10.3, "CCSD(T) on a cluster": 9.8, "HSE06-D3(BJ)": 10.5, "rev-vdW-DF2": 10.6, "RPBE": 11.1, "ωB97M-V": 9.8}, "spread_in_decades": 0.8}]}]}, "states": {"about": "All of these are r²SCAN+rVV10's, unless a key names another method. An atom's number is its place in the cell, and a bonded neighbour is any atom within about 1.3 times the sum of the covalent radii, which at a saddle can be a mere contact. Energies count from the surface before the step, with any arriving gas far away. An imaginary wavenumber is from DFT's curvature along a direction that the optimiser's model gave, so its size is a lower limit. Stiff vibrations are the harmonic ones above 1300 cm⁻¹, of the atoms around the reacting bonds alone. A slab's gap and edges are those of the whole thin slab at its k-points, surface states and underside included, so they aren't the material's own. Where a molecule has no bound empty level, its LUMO is a state of its box. The dipole is the whole cell's, and is positive where its positive end is on top.", "in_order": [{"state": "the surface before the step", "is": "a minimum", "energy_eV": 0.0, "lengths_Å": {"H98–N103": 3.26, "Si100–O97": 3.14, "O97–H98": 0.97, "Si100–N103": 1.68}, "bonded_neighbours_Å": {"O97": "H98 0.97, Si74 1.61", "H98": "O97 0.97", "Si100": "H101 1.47, O99 1.63, O96 1.66, N103 1.68", "N103": "C104 1.45, C102 1.45, Si100 1.68"}, "bader_charges_e": {"O97": -1.47, "H98": 0.64, "Si100": 3.2, "N103": -1.58}, "gap_eV": {"r²SCAN+rVV10": 4.33, "HSE06-D3(BJ)": 5.25}, "band_edges_from_the_vacuum_eV": {"r²SCAN+rVV10": {"highest_filled": -5.89, "lowest_empty": -1.56}, "HSE06-D3(BJ)": {"highest_filled": -6.6, "lowest_empty": -1.36}}, "dipole_e_Å": -0.24}, {"state": "the path's start", "is": "a minimum", "energy_eV": 0.12, "lengths_Å": {"H98–N103": 1.94, "Si100–O97": 3.19, "O97–H98": 0.98, "Si100–N103": 1.7}}, {"state": "the saddle", "is": "a saddle", "energy_eV": 0.62, "lengths_Å": {"H98–N103": 1.11, "Si100–O97": 2.57, "O97–H98": 1.45, "Si100–N103": 1.81}, "angles_deg": {"O97–H98–N103": 147, "Si100–N103–H98": 91, "H98–O97–Si100": 56, "N103–Si100–O97": 66}, "imaginary_wavenumber_per_cm": 101, "bonded_neighbours_Å": {"O97": "Si74 1.56", "H98": "N103 1.11", "Si100": "H101 1.45, O96 1.61, O99 1.65, N103 1.81", "N103": "H98 1.11, C104 1.48, C102 1.48, Si100 1.81"}, "bader_charges_e": {"O97": -1.58, "H98": 0.56, "Si100": 3.17, "N103": -1.44}, "gap_eV": {"r²SCAN+rVV10": 5.32, "HSE06-D3(BJ)": 6.34}, "dipole_e_Å": 0.28}, {"state": "the path's end", "is": "a minimum", "energy_eV": 0.19, "lengths_Å": {"H98–N103": 1.02, "Si100–O97": 1.81, "O97–H98": 2.11, "Si100–N103": 1.9}, "bonded_neighbours_Å": {"O97": "Si74 1.60, Si100 1.81", "H98": "N103 1.02", "Si100": "H101 1.47, O96 1.63, O99 1.80, O97 1.81, N103 1.90", "N103": "H98 1.02, C102 1.49, C104 1.49, Si100 1.90"}, "bader_charges_e": {"O97": -1.66, "H98": 0.43, "Si100": 3.19, "N103": -1.27}, "gap_eV": {"r²SCAN+rVV10": 5.7, "HSE06-D3(BJ)": 6.54}, "dipole_e_Å": 0.52}, {"state": "the surface after the step", "is": "a minimum", "lengths_Å": {"Si100–O97": 1.66}, "stiff_vibrations_per_cm": [2386], "bonded_neighbours_Å": {"O97": "Si74 1.64, Si100 1.66", "Si100": "H101 1.46, O96 1.62, O97 1.66, O99 1.68"}, "bader_charges_e": {"O97": -1.66, "Si100": 3.21}, "gap_eV": {"r²SCAN+rVV10": 6.18, "HSE06-D3(BJ)": 7.15}, "band_edges_from_the_vacuum_eV": {"r²SCAN+rVV10": {"highest_filled": -8.1, "lowest_empty": -1.93}, "HSE06-D3(BJ)": {"highest_filled": -8.89, "lowest_empty": -1.74}}, "dipole_e_Å": -0.47}, {"state": "the leaving gas", "is": "a molecule of C₂H₇N", "lengths_Å": {"H98–N103": 1.01}, "bonded_neighbours_Å": {"H98": "N103 1.01", "N103": "H98 1.01, C102 1.45, C104 1.45"}, "bader_charges_e": {"H98": 0.34, "N103": -1.03}, "homo_lumo_gap_eV": {"r²SCAN+rVV10": 5.15, "HSE06-D3(BJ)": 5.61}}]}, "structures": {"about": "Positions in Å of the reacting groups and the atoms that hold them, with the vacuum along +z. The slab is periodic in its plane, so two bonded atoms may be printed a cell apart. The minima and saddles are r²SCAN+rVV10's.", "the path's start": "Si74 7.42 1.80 14.92; O96 8.55 5.11 15.49; O97 7.26 2.59 16.30; H98 7.99 3.01 16.79; O99 11.10 5.50 15.94; Si100 9.88 4.42 16.12; H101 10.26 3.20 15.40; C102 8.74 4.86 18.59; N103 9.44 3.95 17.70; C104 10.21 2.93 18.40; H105 8.07 4.30 19.25; H106 8.13 5.56 18.01; H107 9.43 5.43 19.21; H108 10.96 3.37 19.06; H109 10.70 2.27 17.69; H110 9.54 2.32 19.02", "the saddle": "Si74 7.52 1.82 14.96; O96 8.38 5.30 15.59; O97 7.79 2.70 16.22; H98 8.71 3.09 17.27; O99 10.97 5.45 15.89; Si100 9.68 4.41 15.89; H101 10.06 3.31 15.01; C102 8.94 4.80 18.53; N103 9.50 3.80 17.59; C104 10.70 3.13 18.13; H105 8.75 4.31 19.49; H106 8.00 5.17 18.12; H107 9.64 5.62 18.66; H108 11.50 3.86 18.28; H109 11.03 2.37 17.42; H110 10.45 2.65 19.07", "the path's end": "Si74 7.63 1.88 14.85; O96 8.26 5.33 15.64; O97 8.16 2.87 15.99; H98 9.15 3.08 17.83; O99 10.79 5.32 15.79; Si100 9.40 4.17 15.78; H101 10.05 3.43 14.69; C102 9.40 5.01 18.46; N103 9.78 3.85 17.62; C104 11.18 3.42 17.89; H105 9.57 4.77 19.51; H106 8.35 5.25 18.29; H107 10.01 5.86 18.16; H108 11.84 4.25 17.66; H109 11.41 2.57 17.25; H110 11.27 3.14 18.94"}, "notes_on_the_results": {"doubts": ["The step draws O99 and O97, which are to hold Si100, from 4.7 to 3.0 Å apart. Its energies include any strain of that, and may be far lower at a closer pair.", "This path's product lies 0.7 eV above the lowest that was found in r²SCAN+rVV10, so the rise to it is this path's alone, and the step's may be far lower."]}, "run_times": ["search for the lowest product with the learned potential PET-MAD and D3(BJ), 3 runs (110 to 130 atoms): 421 to 1,053 s each on 16 vCPUs (AMD EPYC, Intel Xeon).", "first guesses at the step's saddles with the learned potential PET-MAD and D3(BJ), 3 runs (110 to 130 atoms): 545 to 1,079 s each on 16 vCPUs (AMD EPYC).", "relaxations with a learned potential, and not DFT, 3 runs (100 to 120 atoms): 19 to 83 s each on one shared H100.", "checks of the proposed structures with the learned potential PET-MAD and D3(BJ), 4 runs (110 to 130 atoms): 76 to 177 s each on 8 vCPUs (AMD EPYC, Intel Xeon).", "r²SCAN+rVV10 relaxation in our DFT code, with the learned potential PET-MAD choosing the steps, 16 runs (100 to 120 atoms): 53 to 130 s each on 16 vCPUs (AMD EPYC, Intel Xeon).", "r²SCAN+rVV10 single point in our DFT code, with a search for lower electronic states, 19 runs (100 to 120 atoms): 40 to 103 s each on 16 vCPUs (AMD EPYC, AMD EPYC 9755, Intel Xeon).", "r²SCAN+rVV10 relaxation of a molecule in our DFT code, with the learned potential PET-MAD choosing the steps, 3 runs (10 to 29 atoms): 21 to 43 s each on 8 vCPUs (AMD EPYC).", "r²SCAN+rVV10 single point of a molecule in our DFT code, with a search for lower electronic states, 3 runs (10 to 29 atoms): 19 to 45 s each on 8 vCPUs (AMD EPYC).", "search for the step's paths with the learned potential PET-MAD and D3(BJ) (110 atoms): 4,587 s on 16 vCPUs (AMD EPYC).", "searches for saddles and their ends with a learned potential, and not DFT, 3 runs (110 atoms): 22 to 108 s each on one shared H100.", "turning groups about their bonds, with no energies: 3 s on 4 vCPUs (Intel Xeon).", "r²SCAN+rVV10 search for saddles and their ends in our DFT code, with the learned potential PET-MAD choosing the steps, 2 runs (110 atoms): 493 to 779 s each on 16 vCPUs (Intel Xeon).", "rev-vdW-DF2 single point in our DFT code, with a search for lower electronic states, 2 runs (100 to 110 atoms): 49 to 112 s each on 16 vCPUs (Intel Xeon).", "RPBE single point in our DFT code, with a search for lower electronic states, 2 runs (100 to 110 atoms): 63 to 64 s each on 16 vCPUs (Intel Xeon).", "HSE06-D3(BJ) single point in our DFT code, with a search for lower electronic states, 2 runs (100 to 110 atoms): 235 to 603 s each on 16 vCPUs (Intel Xeon).", "ωB97M-V single point in our DFT code, with a search for lower electronic states, 2 runs (100 to 110 atoms): 340 to 793 s each on 16 vCPUs (AMD EPYC, Intel Xeon).", "rev-vdW-DF2 single point of a molecule in our DFT code, with a search for lower electronic states (10 atoms): 15 s on 8 vCPUs (AMD EPYC).", "RPBE single point of a molecule in our DFT code, with a search for lower electronic states (10 atoms): 8 s on 8 vCPUs (AMD EPYC).", "HSE06-D3(BJ) single point of a molecule in our DFT code, with a search for lower electronic states (10 atoms): 19 s on 8 vCPUs (AMD EPYC).", "ωB97M-V single point of a molecule in our DFT code, with a search for lower electronic states (10 atoms): 45 s on 8 vCPUs (AMD EPYC).", "rev-vdW-DF2 single points on 3 structures in our DFT code, with a search for lower electronic states (110 atoms): 203 s on 16 vCPUs (Intel Xeon).", "RPBE single points on 3 structures in our DFT code, with a search for lower electronic states (110 atoms): 133 s on 16 vCPUs (AMD EPYC 9755).", "HSE06-D3(BJ) single points on 3 structures in our DFT code, with a search for lower electronic states (110 atoms): 595 s on 16 vCPUs (Intel Xeon).", "ωB97M-V single points on 3 structures in our DFT code, with a search for lower electronic states (110 atoms): 1,649 s on 16 vCPUs (Intel Xeon).", "r²SCAN+rVV10 force constants by finite differences in our DFT code, 4 runs (100 to 110 atoms): 255 to 1,774 s each on 16 vCPUs (AMD EPYC, Intel Xeon).", "r²SCAN+rVV10 force constants by finite differences in our DFT code (10 atoms): 179 s on 8 vCPUs (AMD EPYC).", "single points of a molecule or a capped cluster in HSE06-D3(BJ), ωB97M-V, r²SCAN+rVV10, in a triple-zeta basis, in our DFT code, 5 runs (10 to 21 atoms): 3 to 21 s each on 8 vCPUs (AMD EPYC).", "CCSD(T) of a molecule or a capped cluster in a triple-zeta basis, with MP2 in a quadruple-zeta one, in our DFT code, 3 runs (21 atoms): 115 to 312 s each on 16 vCPUs (AMD EPYC, AMD EPYC 9755, Intel Xeon).", "CCSD(T) of a molecule or a capped cluster in a triple-zeta basis, with MP2 in a quadruple-zeta one, in our DFT code, 2 runs (10 to 11 atoms): 10 to 82 s each on 8 vCPUs (AMD EPYC, Intel Xeon)."]}